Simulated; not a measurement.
{"formula": "Fr2LiMoBr6", "space_group": "Fm-3m", "property": "band gap", "method": {"name": "HSE06, without phonons or spin–orbit coupling", "program": "dft", "known_error": "In our one test on a magnet of a 4d or 5d metal HSE06's gap was about 2 eV wider than the measured one, and in 44 magnetic insulators of 3d metals it missed by 0.7 eV on average."}, "notes": ["Whether the gap is direct is judged in the zone of the magnetic cell, which is twice as large as the crystal's primitive cell and folds its bands.", "Excitations within a partly filled d shell can absorb light far below this gap.", "Spin–orbit coupling, which is left out, may change this gap.", "An atomic sphere holds only a third to three quarters of a 4d or 5d ion's spin.", "The remaining notes are on the crystal's structure and ground state.", "Nearly all the compounds of Fr from which the hull is built are copies of like elements' compounds, so a missing competing phase is likelier than usual.", "r²SCAN+U+rVV10 can choose the wrong magnetic order, or give one to a crystal that really has none."], "caution": "The crystal's structure or ground state is in some doubt; see the notes after the results.", "structure": {"cell": {"a": 10.792}, "sites": [["Fr", "8c", 0.25, 0.25, 0.25], ["Li", "4a", 0, 0, 0], ["Mo", "4b", 0.5, 0.5, 0.5], ["Br", "24e", 0.2561, 0, 0]], "relaxed_in": "r²SCAN+U+rVV10 (U = 2.7 eV on Mo)", "starting_structure": "a guess, made by putting other elements into another crystal's structure, with its cell estimated from like compounds, by learned potentials and a fit to DFT's volumes"}, "values": {"band_gap_eV": 2.98, "gap_type": "direct", "least_direct_gap_eV": 2.98, "band_gap_with_spin_orbit_eV": null, "sizes_of_the_largest_moments_within_atomic_spheres_μB": {"Mo": 2.26}}, "ground_state": {"method": "r²SCAN+U+rVV10", "program": "dft", "energy_above_hull_meV_per_atom": 4, "band_gap_eV": 2.79, "band_gap_with_spin_orbit_eV": 2.77, "magnetic_order": "antiferromagnetic"}, "notes_on_the_results": {"notes": ["HSE06 with spin–orbit coupling isn't set up here for magnets. The change that the coupling makes in r²SCAN+U+rVV10 would leave a gap of 2.95 eV, but what it does to this partly filled shell there needn't hold in HSE06.", "The remaining notes are on the crystal's structure and ground state.", "The gap in r²SCAN+U+rVV10 may be too narrow, but a U on Mo or W can also open a gap in a crystal that is really a metal."]}, "run_times": {"this_property": ["HSE06 single point with band energies (20 atoms, 8 k-points, bands at 1 k-point, spin-polarised): 25 s on 32 vCPUs (Intel Xeon).", "PBEsol+U single point (20 atoms, 4 k-points, spin-polarised): 22 s on 4 vCPUs (Intel Xeon).", "HSE06 single point (20 atoms, 8 k-points, spin-polarised): 23 s on 32 vCPUs (Intel Xeon).", "Together these used 27 vCPU-minutes."]}}